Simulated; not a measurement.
{"film": "Mo", "face": "Mo(110)", "precursor": "MoH2(EtCp)2", "co_reactants": ["CH3CH2OH"], "abbreviations": {"EtCpH": "1-ethylcyclopentadiene, C7H10", "EtCp": "ethylcyclopentadienyl, C7H9"}, "about": "A calculated cycle of thermal atomic layer deposition (ALD), in growth on one face of the film itself, so it says nothing of nucleation on another material. Its values are calculated, and use a measurement only where they say so. The precursor and the process may never have been tried, and volatility wasn't calculated. * marks an adsorbed species, (g) a gas and (s) a solid. Formulas show which atoms are joined, and no multiple bonds.", "caveat": "In rev-vdW-DF2's tests of this slab with Cl, CO and an adatom, a finer k-mesh than the energies' moved an energy of adsorption by up to 0.03 eV (1.5%), a wider cell (where the site was the same) by 0.02 eV (0.8%), and more held layers by 0.02 eV (0.9%), where the percentages are of those energies' mean size. ", "series": ["Thermal ALD on Mo(110) with CH3CH2OH, in which the metal's precursor changes", "Thermal ALD on Mo(110) from MoH2(EtCp)2, in which the co-reactant changes", "Thermal ALD from MoH2(EtCp)2 and CH3CH2OH, in which the film or its face changes"], "conditions": "MoH2(EtCp)2 at 10 Pa for 2 s, then CH3CH2OH at 100 Pa for 10 s, each followed by 5 s in vacuum.", "method": {"slab": "The slab was cut from the crystal at rev-vdW-DF2's lattice (a = 3.149 Å), and is 6.7 Å thick, with its lowest 50% of atoms held.", "dft": "Plane-wave PAW DFT in our DFT code. Each adsorbed fragment and each step was calculated alone on a slab about 11 to 14 Å wide. Learned potentials proposed poses and paths, and rev-vdW-DF2 gave the structures and the adsorbates' harmonic vibrations. r²SCAN+rVV10, optB88-vdW and RPBE are single points on those. optB88-vdW is close kin to rev-vdW-DF2, so their agreement shows little. RPBE has no dispersion, and can leave a molecule unbound on those structures, which acts as a false barrier to its landing, so its kinetics means little for bulky precursors.", "network": "The steps were listed by rule: the loss of each ligand, the scissions of small fragments, chosen transfers of H and of ligands, and the ways to volatile products. A step outside that list may be faster. A metal complex or silane that any of our cycles doses is taken only in the pose in which it lands, even where a step makes it on the face. Some have a form that is lower by 0.2 to about 2 eV, so such a step can be far too slow. A larger ligand breaks down only by the one or two routes that a rough search with the learned potential PET-MAD found easiest, and takes H in one order. That choice matters: for one Ru precursor, adding other cycles' carbon fragments cut the growth 7 to 600 times, and the precursor's own deposition thousands of times.", "rates": "Harmonic transition-state theory, on the adsorbates' own modes less a saddle's lowest, with those under 50 cm⁻¹ raised to that, and ideal gases with their full entropy. There's no tunnelling, and equivalent paths count once. Diffusion and a molecule's landing in its adsorbed state are assumed to have no barrier. An atom joins or leaves a solid, with no barrier, as a bare adatom. On a flat face a lone one usually lies well above the solid, so the last ligand may leave more easily at a real step or island. A metal atom can also do so with one of the face's O, as at a kink, and in a further run with one halogen. Either can give etching, which may or may not be real. Where DFT's layers of a compound film's own elements, or of Al or Zn, gather into islands, atoms also pass straight between those and the solids, which can speed etching as well as growth, though a step's values are a lone adatom's. Other atoms first have to leave theirs.", "simulation": "Our own mean-field rate equations, with 15 sites a nm² and nothing fitted to measurements, ran from the clean face for up to 100 cycles. Residues can go on building up for thousands, so even a growth that isn't marked as still changing may later fall, or stop. By-products never return, one with a metal, Si or B but no C or H leaves no faster than its vapour pressure in that functional allows (where it isn't also a reactant, and the calculated solids and 100 Pa of O2 can make it up; RPBE's is often many powers of ten above the others', and can give false etching), and the face keeps its structure. In a cycle, residues stay on top and block the face, and a solid that their chemical potentials favour is only noted. The precursor was also run by itself, on the steps that all its cycles on this face share, and once more with its metal's carbides, nitrides, oxides and phosphides free to grow and one atomic layer of the film within reach. Any carbon of its own can also become graphite, with no barrier, in a third such run, and in no other. In those three its own O, and its N except on a nitride, are crowded as its other fragments are. No other solid has a surface of its own, so the model can miss the growth of an oxide that ends a real window. The cycles ended sooner only where they repeated exactly, or were very slow to integrate. Any others are marked as still changing if their deposit varied by over 5% plus 0.005 atoms a nm² in the last 30, unless they swing. A swing's mean can depend on the time steps. Bare foreign adatoms that are under 1e-20 a site name no solid, unless the face also holds islands of them, or bare carbon chains.", "crowding": "A fragment's binding weakens as in DFT's layers of it, or of one with the same two or more atoms other than H, and steeply beyond the densest, which a small cell can make too sharp for a large ligand. Any other, and NH3, is raised by the layer's spreading pressure times its van der Waals footprint, and if it's volatile by at most its binding. Any attraction in DFT's layers is left out, unless single atoms gather into islands. A gas with a calculated vapour pressure counts as volatile above 1e-4 Pa, a sharp switch that can itself start or stop the growth. Only this cycle's own layers lend their curves, so another cycle on this face may crowd the same fragment differently. A molecule that may lie on top of the layer takes almost no room, so one that evaporates slowly can pile up past a layer. A metal complex's saddle is raised as its reactants are, and any other by the mean of its two sides. There are no hydrogen bonds between unlike species, so NH3 and H2O are hindered too much. In 5678 of our rev-vdW-DF2 calculations of a fragment or a saddle in a layer of another, made after this rule was chosen, the mean rise was 0.52 eV, and 0.80 eV by this rule, whose mean error was 0.50 eV (77% of the rises' mean size). 40% of those layers were of O, CO, Cl or F, and 75% on pure metals. A full layer can jam, since a step's products need their whole size in it, which can give a false lack of growth. Growth can be very sensitive to those sizes: making one residue 7% smaller cut one cycle's a hundredfold, and giving fragments that differ only in H their own sizes, in place of one, moved some onsets by over 200 K, in several functionals alike. The model also assumes that H crowds only H, that bare metal atoms crowd only each other, that a co-reactant's own O, N, halogen, Si, B, Al or Zn species crowd only each other (but for O beside a halide or oxide precursor), and that all the rest crowd each other. In DFT's layers those groups do crowd each other. The assumption stands in for a real layer's defects and for reactions on top of it, so the groups' amounts can add up to more than a real face holds. One further run has a single group. Where a layer was calculated in two cells, and its lone fragment binds more strongly in the wider one than in the narrower, that gain counts as part of the crowding here, also for the fragments that take its curve, and so isn't in the printed steps."}, "checks_against_measurements": ["This model missed our pass mark against published processes (70% of each outcome right, and temperatures within 50 K, better than guessing their median and 75% in order). So did an earlier version, whose cases guided its changes. It ran at its own doses, on flat faces, and is fitted to no case, but wasn't built blind to any. Growth counted, self-limited or not, at any temperature that the paper tried, unless one foreign solid stayed favoured. The figures are rev-vdW-DF2's. Its new cases are too few for a pass. Of 6 processes that grew the metal, it grew it in 3, but all of those are just old cases with one more dose. In 6 that grew an oxide or a nitride, it grew no metal, but nothing else either. For 7 precursors, its temperatures of decomposition were a mean 219 K from the published ones (42% of the absolute temperature; +162 K with its sign), or 120 K (23%; +40 K) if their carbon can become graphite, against 85 K for guessing their median. Many of the published ones are only upper bounds, and one is disputed. On the old cases, which are no test of the changes, it grew the metal in 19 of the 24 that did (RPBE in 4, and rev-vdW-DF2 in 2 if every adsorbate crowds every other), and wrongly in 3 of the 11 that didn't. It was off by 78 K (16%; +58 K) in 18 lowest reported temperatures of growth, against 47 K for guessing, and by 267 K (50%; +255 K) in 8 of decomposition, or 126 K (24%; +37 K) with graphite, against 86 K. Temperatures outside 50 to 650 °C count as those ends, and without graphite 9 of the 15 precursors didn't decompose below 650 °C. Most of the processes that grew the metal burn the ligands of Ru, Rh or Ir, and none confirms the model's growth from a chloride, or of a silicide or an aluminide.", "Against the tabulated enthalpies of 26 whole reactions of 12 precursors (halides, carbonyls and RuO₄), for each molecule of precursor, the mean absolute error was 1.57 eV (47% of the mean size) in rev-vdW-DF2, 1.59 (47%) in r²SCAN+rVV10, 1.94 (57%) in optB88-vdW and 1.76 (52%) in RPBE. Every one was too far uphill in every method, so the methods' spread doesn't show this error. VASP repeated three of them in all but RPBE, and was a further 0.05 to 0.36 eV uphill (2% to 13% of the error). In rev-vdW-DF2, 93 differences between them of over 0.3 eV (5.1 on average) were 15% off, and 95% had the right sign. So rev-vdW-DF2 missed our pass mark (0.5 eV and 15%). For 3 that burn two precursors' ligands, the mean absolute error was 5.53 eV (8.9% of the mean size) in rev-vdW-DF2, 4.46 (7.1%) in r²SCAN+rVV10, 5.67 (9.1%) in optB88-vdW and 4.88 (7.8%) in RPBE. So rev-vdW-DF2 missed our pass mark (the same).", "Against 15 barriers of small molecules on Ru, Rh, Ir and NiAl, derived from measurements (three are those of functionals that match molecular beams, one of them RPBE), the mean absolute error was 0.41 eV (46% of the mean size) in rev-vdW-DF2, 0.50 (55%) in r²SCAN+rVV10, 0.35 (39%) in optB88-vdW and 0.16 (18%) in RPBE. On average rev-vdW-DF2 put the 7 from the gas 0.56 eV (77%) too low, the 5 splittings on the surface 0.29 eV (31%) too low and the 3 recombinations 0.28 eV (22%) too high. In rev-vdW-DF2, 29 differences between them of over 0.2 eV (0.87 on average) were 58% off, and 86% had the right sign. So rev-vdW-DF2 missed our pass mark (0.2 eV and 25%, with differences under 50% off and 85% right in sign). RPBE met it. Trends between faces are barely tested. No measured case had a halogen, a precursor or a large ligand, or was on Mo or a silicide.", "Against 9 binding energies of H, O and small molecules on Ru, Rh and Ir, derived from measurements, the mean absolute error was 0.33 eV (29% of the mean size) in rev-vdW-DF2, 0.49 (43%) in r²SCAN+rVV10, 0.33 (29%) in optB88-vdW and 0.29 (25%) in RPBE. In rev-vdW-DF2, all of them were too strong. RPBE's error is mostly that of NH₃ and two alkanes, which it binds too weakly or not at all. In rev-vdW-DF2, 7 differences between them of over 0.2 eV (0.61 on average) were 25% off, and 100% had the right sign. So rev-vdW-DF2 missed our pass mark (0.2 eV and 25%, with differences under 50% off and 85% right in sign). Trends between faces are barely tested. No measured case had a halogen, a precursor or a large ligand, or was on Mo or a compound."], "this_network": {"fragments": 84, "steps": {"with a saddle": 119, "with no saddle on their lowest proposed path": 1, "with an estimated top": 5, "dropped, since a fragment of theirs falls apart by itself": 1}, "layers": 11}, "how_steps_are_given": "Each functional's list is the reaction energy and the barrier (electronic, in eV), and log10 of the rate constant per second at 200, 300 and 400 °C. All are for the bare face, and count from reactants that lie apart, so crowding changes them. A rate is the constant times each reactant's coverage, and a landing's is for one site at its dose's pressure. The bonds and the prefactor are rev-vdW-DF2's, and the prefactor goes with the electronic barrier at 300 °C. The lists of fastest steps rank only scissions, chosen transfers and desorption, and not additions or most other reverse steps, which may be faster.", "cycle": {"simulation": "rev-vdW-DF2's at 400 °C", "outcome": "no growth of Mo, with solid C favoured", "route": "A closed route for one unit of film, which doesn't run at any useful rate. It's pieced together from the commonest steps in any of that simulation's cycles, with a preference for taking up a co-reactant and for ordinary by-products.", "net": {"reaction": "MoH2(EtCp)2(g) + 4 CH3CH2OH(g) → Mo(s) + 4 CH3CHO(g) + 7 C2H4(g)", "electronic energy, and free energy at 200, 300 and 400 °C with each gas at 1 bar, in eV": {"rev-vdW-DF2": [6.04, 0.44, -0.6, -1.62], "r²SCAN+rVV10": [6.73, 1.13, 0.1, -0.93], "optB88-vdW": [5.63, 0.02, -1.01, -2.03], "RPBE": [3.94, -1.66, -2.7, -3.72]}, "agreement": "The functionals disagree on the sign at 300 °C, where they differ by up to 2.80 eV, or 254% of its mean size.", "by_other_methods": {"about": "Enthalpy at 298 K, partly from measurement. The gases and the solid's free atoms are in each method, in Gaussians, with rev-vdW-DF2's vibrations. The atoms condense by their elements' measured enthalpies of sublimation (CRC Handbook, 2000), and a compound forms from its elements in rev-vdW-DF2. It has no spin–orbit coupling, whose lowering of a heavy atom would put deposition further downhill. No rate or simulation uses it. Against the tabulated enthalpies of 12 reductions of gaseous halides and oxides by H₂, the mean absolute error was 0.46 eV (20% of the mean size) in ωB97M-V, 0.55 (23%) in ωB97M(2) and 0.35 (15%) in CCSD(T). So ωB97M-V missed our pass mark (0.5 eV and 15%). On the 26 reactions by which the slabs' methods were checked, the mean absolute error was 0.72 eV (21% of the mean size) in ωB97M-V, 0.85 (25%) in ωB97M(2) and 0.32 (9.4%) in CCSD(T). On the 3 that burn ligands, the mean absolute error was 1.68 eV (2.7% of the mean size) in ωB97M-V, 1.68 (2.7%) in ωB97M(2) and 0.32 (2.1%) in CCSD(T) (on the 1 that gave a value). No scored case had Rh or Ir.", "enthalpy_at_25_°C_eV": {"CCSD(T)": 5.08, "ωB97M-V": 4.89, "ωB97M(2)": 5.62}}}, "doses": [{"dose": "MoH2(EtCp)2", "sum": "MoH2(EtCp)2(g) + 8 H* → Mo(s) + 7 C2H4(g)", "steps": [{"step": "MoH2(EtCp)2(g) → MoH2(EtCp)2*", "rev-vdW-DF2": [-4.77, 0.0, 3.7, 3.6, 3.6], "r²SCAN+rVV10": [-5.22, 0.0, 3.7, 3.6, 3.6], "optB88-vdW": [-4.59, 0.0, 3.7, 3.6, 3.6], "RPBE": [-2.17, 0.0, 3.7, 3.6, 3.6]}, {"step": "MoH2(EtCp)2* → MoH(EtCp)2* + H*, with no saddle by assumption", "note": "Many starts of MoH2(EtCp)2* fell apart as they relaxed on the learned potential PET-MAD, so the simulation lets it split and rejoin with no saddle, beside any path that has one. DFT didn't test that.", "reaction_energy_eV": {"rev-vdW-DF2": -0.23, "r²SCAN+rVV10": -0.28, "optB88-vdW": -0.23, "RPBE": 0.01}}, {"step": "MoH(EtCp)2* → Mo(EtCp)2* + H*", "rev-vdW-DF2": [-0.23, 0.12, 12.3, 12.5, 12.7], "r²SCAN+rVV10": [-0.26, 0.16, 11.9, 12.2, 12.3], "optB88-vdW": [-0.21, 0.11, 12.5, 12.6, 12.7], "RPBE": [-0.17, 0.04, 13.0, 13.1, 13.1], "bonds_at_the_saddle": "Mo–H 2.50 Å", "log10_prefactor": 13.6}, {"step": "Mo(EtCp)2* → Mo(cyclo[C(CHCH3)CHCHCHCH])(EtCp)* + H*", "rev-vdW-DF2": [-0.56, 0.54, 8.2, 9.1, 9.7], "r²SCAN+rVV10": [-0.62, 0.57, 8.0, 8.8, 9.5], "optB88-vdW": [-0.51, 0.59, 7.7, 8.6, 9.3], "RPBE": [-0.56, 0.56, 8.0, 8.9, 9.5], "bonds_at_the_saddle": "C–H 1.57 Å", "log10_prefactor": 13.8}, {"step": "Mo(cyclo[C(CHCH3)CHCHCHCH])(EtCp)* → Mo(EtCp)* + cyclo[C(CHCH3)CHCHCHCH]*", "rev-vdW-DF2": [-0.08, 0.56, 7.5, 8.5, 9.3], "r²SCAN+rVV10": [-0.16, 0.6, 7.1, 8.2, 9.0], "optB88-vdW": [0.02, 0.51, 8.0, 9.0, 9.6], "RPBE": [0.46, 0.49, 8.3, 9.2, 9.8], "bonds_at_the_saddle": "Mo–C 3.19 Å", "log10_prefactor": 13.5}, {"step": "Mo(EtCp)* → Mo(cyclo[C(CHCH3)CHCHCHCH])* + H*", "rev-vdW-DF2": [-0.63, 0.27, 11.0, 11.3, 11.5], "r²SCAN+rVV10": [-0.76, 0.28, 10.9, 11.2, 11.5], "optB88-vdW": [-0.54, 0.33, 10.3, 10.7, 11.1], "RPBE": [-0.39, 0.36, 10.0, 10.5, 10.8], "bonds_at_the_saddle": "C–H 1.48 Å", "log10_prefactor": 13.7}, {"step": "Mo(cyclo[C(CHCH3)CHCHCHCH])* → Mo* + cyclo[C(CHCH3)CHCHCHCH]*", "rev-vdW-DF2": [-0.04, 0.18, 11.1, 11.5, 11.7], "r²SCAN+rVV10": [-0.01, 0.22, 10.6, 11.0, 11.4], "optB88-vdW": [-0.12, 0.12, 11.7, 12.0, 12.2], "RPBE": [-0.2, 0.11, 11.9, 12.1, 12.2], "bonds_at_the_saddle": "Mo–C 3.06 Å", "log10_prefactor": 13.0}, {"step": "cyclo[C(CHCH3)CHCHCHCH]* → cyclo[C(CHCH2)CHCHCHCH]* + H*", "times": "2", "rev-vdW-DF2": [-0.79, 0.33, 10.6, 11.0, 11.3], "r²SCAN+rVV10": [-0.88, 0.3, 10.9, 11.2, 11.5], "optB88-vdW": [-0.74, 0.41, 9.8, 10.3, 10.7], "RPBE": [-0.67, 0.39, 10.0, 10.5, 10.9], "bonds_at_the_saddle": "C–H 1.51 Å", "log10_prefactor": 13.9}, {"step": "cyclo[C(CHCH2)CHCHCHCH]* → cyclo[C(CHCH)CHCHCHCH]* + H*", "times": "2", "rev-vdW-DF2": [-0.38, 0.72, 6.7, 7.8, 8.6], "r²SCAN+rVV10": [-0.45, 0.72, 6.7, 7.8, 8.6], "optB88-vdW": [-0.33, 0.79, 5.9, 7.1, 8.0], "RPBE": [-0.32, 0.76, 6.2, 7.4, 8.2], "bonds_at_the_saddle": "C–H 1.45 Å", "log10_prefactor": 14.1}, {"step": "cyclo[C(CHCH)CHCHCHCH]* → cyclo[C(CHC)CHCHCHCH]* + H*", "times": "2", "rev-vdW-DF2": [-0.25, 0.64, 7.3, 8.4, 9.1], "r²SCAN+rVV10": [-0.31, 0.71, 6.6, 7.8, 8.6], "optB88-vdW": [-0.25, 0.63, 7.5, 8.5, 9.2], "RPBE": [-0.24, 0.62, 7.5, 8.6, 9.3], "bonds_at_the_saddle": "C–H 1.72 Å", "log10_prefactor": 14.0}, {"step": "cyclo[C(CHC)CHCHCHCH]* → cyclo[C(CC)CHCHCHCH]* + H*", "times": "2", "rev-vdW-DF2": [-0.19, 0.79, 6.1, 7.4, 8.3], "r²SCAN+rVV10": [-0.27, 0.79, 6.1, 7.3, 8.2], "optB88-vdW": [-0.15, 0.85, 5.4, 6.8, 7.8], "RPBE": [-0.15, 0.84, 5.6, 6.9, 7.9], "bonds_at_the_saddle": "C–H 1.52 Å", "log10_prefactor": 14.3}, {"step": "cyclo[C(CC)CHCHCHCH]* → CHCHCHCHCCC*", "times": "2", "rev-vdW-DF2": [-0.13, 0.93, 4.0, 5.6, 6.8], "r²SCAN+rVV10": [-0.21, 0.94, 3.9, 5.6, 6.7], "optB88-vdW": [-0.09, 0.98, 3.5, 5.3, 6.5], "RPBE": [-0.11, 0.97, 3.6, 5.3, 6.5], "bonds_at_the_saddle": "C–C 2.00 Å", "log10_prefactor": 13.8}, {"step": "CHCHCHCHCCC* → CCHCHCHCCC* + H*", "times": "2", "rev-vdW-DF2": [-0.43, 0.42, 9.8, 10.4, 10.9], "r²SCAN+rVV10": [-0.51, 0.44, 9.7, 10.3, 10.8], "optB88-vdW": [-0.43, 0.45, 9.5, 10.2, 10.7], "RPBE": [-0.44, 0.44, 9.6, 10.3, 10.8], "bonds_at_the_saddle": "C–H 1.55 Å", "log10_prefactor": 14.1}, {"step": "CCHCHCHCCC* → CCCHCHCCC* + H*", "times": "2", "rev-vdW-DF2": [-0.52, 0.51, 8.5, 9.3, 9.8], "r²SCAN+rVV10": [-0.63, 0.48, 8.8, 9.5, 10.0], "optB88-vdW": [-0.48, 0.57, 7.9, 8.8, 9.4], "RPBE": [-0.45, 0.61, 7.4, 8.4, 9.1], "bonds_at_the_saddle": "C–H 1.51 Å", "log10_prefactor": 13.8}, {"step": "CCCHCHCCC* → CCHCHCC* + C2*", "times": "2", "rev-vdW-DF2": [-0.55, 1.05, 2.3, 4.2, 5.5], "r²SCAN+rVV10": [-0.58, 1.12, 1.5, 3.5, 5.0], "optB88-vdW": [-0.6, 1.03, 2.5, 4.3, 5.7], "RPBE": [-0.58, 1.09, 1.8, 3.8, 5.2], "bonds_at_the_saddle": "C–C 2.22 Å", "log10_prefactor": 13.4}, {"step": "CCHCHCC* → CHCC* + CHC*", "times": "2", "rev-vdW-DF2": [-0.28, 1.07, 2.7, 4.6, 5.9], "r²SCAN+rVV10": [-0.41, 1.03, 3.1, 4.9, 6.1], "optB88-vdW": [-0.2, 1.16, 1.7, 3.7, 5.1], "RPBE": [-0.21, 1.17, 1.6, 3.6, 5.1], "bonds_at_the_saddle": "C–C 1.90 Å", "log10_prefactor": 13.9}, {"step": "CHCC* → C2* + CH*", "times": "2", "rev-vdW-DF2": [-0.85, 0.48, 8.3, 9.1, 9.8], "r²SCAN+rVV10": [-0.97, 0.49, 8.2, 9.1, 9.7], "optB88-vdW": [-0.89, 0.47, 8.4, 9.2, 9.8], "RPBE": [-0.89, 0.48, 8.3, 9.2, 9.8], "bonds_at_the_saddle": "C–C 1.95 Å", "log10_prefactor": 13.4}, {"step": "C2* + H* → CHC*", "times": "4", "rev-vdW-DF2": [0.15, 1.15, 1.3, 3.4, 4.9], "r²SCAN+rVV10": [0.21, 1.24, 0.4, 2.6, 4.2], "optB88-vdW": [0.14, 1.19, 0.9, 3.0, 4.6], "RPBE": [0.1, 1.15, 1.3, 3.4, 4.9], "bonds_at_the_saddle": "C–H 1.39 Å", "log10_prefactor": 13.5}, {"step": "CHC* + H* → C2H2*", "times": "6", "rev-vdW-DF2": [0.03, 1.1, 2.0, 4.1, 5.5], "r²SCAN+rVV10": [0.08, 1.2, 1.0, 3.2, 4.8], "optB88-vdW": [0.01, 1.11, 1.9, 4.0, 5.4], "RPBE": [-0.01, 1.1, 2.0, 4.1, 5.5], "bonds_at_the_saddle": "C–H 1.69 Å", "log10_prefactor": 13.8}, {"step": "2 CH* → C2H2*", "rev-vdW-DF2": [0.02, 1.09, 0.9, 3.0, 4.4], "r²SCAN+rVV10": [0.13, 1.2, -0.2, 2.1, 3.7], "optB88-vdW": [0.04, 1.1, 0.8, 2.9, 4.4], "RPBE": [0.05, 1.12, 0.7, 2.8, 4.3], "bonds_at_the_saddle": "C–C 2.02 Å", "log10_prefactor": 12.6}, {"step": "C2H2* + H* → CH2CH*", "times": "7", "rev-vdW-DF2": [1.13, 1.17, -0.2, 2.1, 3.7], "r²SCAN+rVV10": [1.24, 1.27, -1.2, 1.3, 3.0], "optB88-vdW": [1.1, 1.16, -0.1, 2.2, 3.8], "RPBE": [1.1, 1.15, 0.1, 2.3, 3.9], "bonds_at_the_saddle": "C–H 1.18 Å", "log10_prefactor": 12.4}, {"step": "CH2CH* + H* → C2H4*", "times": "7", "rev-vdW-DF2": [0.47, 0.91, 3.4, 5.1, 6.3], "r²SCAN+rVV10": [0.52, 0.99, 2.6, 4.4, 5.8], "optB88-vdW": [0.44, 0.92, 3.3, 5.1, 6.3], "RPBE": [0.41, 0.89, 3.6, 5.3, 6.5], "bonds_at_the_saddle": "C–H 1.61 Å", "log10_prefactor": 13.1}, {"step": "C2H4* → C2H4(g)", "times": "7", "rev-vdW-DF2": [1.79, 1.79, -2.3, 1.1, 3.4], "r²SCAN+rVV10": [2.04, 2.04, -4.9, -1.0, 1.6], "optB88-vdW": [1.66, 1.66, -0.9, 2.2, 4.4], "RPBE": [0.95, 0.95, 6.7, 8.5, 9.7], "log10_prefactor": 16.9}, {"step": "Mo* → Mo(s)", "reaction_energy_eV": {"rev-vdW-DF2": -1.12, "r²SCAN+rVV10": -1.18, "optB88-vdW": -1.03, "RPBE": -0.99}}]}, {"dose": "CH3CH2OH", "sum": "4 CH3CH2OH(g) → 4 CH3CHO(g) + 8 H*", "steps": [{"step": "CH3CH2OH(g) → CH3CH2OH*", "times": "4", "rev-vdW-DF2": [-0.92, 0.0, 5.1, 5.0, 5.0], "r²SCAN+rVV10": [-1.08, 0.0, 5.1, 5.0, 5.0], "optB88-vdW": [-0.96, 0.0, 5.1, 5.0, 5.0], "RPBE": [-0.14, 0.0, 2.3, 2.2, 2.2]}, {"step": "CH3CH2OH* → CH3CH2O* + H*", "times": "4", "rev-vdW-DF2": [-1.61, 0.24, 12.0, 12.2, 12.3], "r²SCAN+rVV10": [-1.72, 0.26, 11.8, 12.0, 12.2], "optB88-vdW": [-1.63, 0.26, 11.7, 12.0, 12.1], "RPBE": [-1.41, 0.29, 11.5, 11.7, 11.9], "bonds_at_the_saddle": "O–H 1.19 Å", "log10_prefactor": 14.3}, {"step": "CH3CH2O* → CH3CHO* + H*", "times": "4", "rev-vdW-DF2": [-0.13, 0.8, 5.9, 7.1, 8.0], "r²SCAN+rVV10": [-0.21, 0.82, 5.8, 7.0, 7.9], "optB88-vdW": [-0.01, 0.89, 4.9, 6.3, 7.3], "RPBE": [0.03, 0.93, 4.6, 6.0, 7.0], "bonds_at_the_saddle": "C–H 1.56 Å", "log10_prefactor": 14.2}, {"step": "CH3CHO* → CH3CHO(g)", "times": "4", "rev-vdW-DF2": [2.13, 2.13, -4.5, -0.7, 2.0], "r²SCAN+rVV10": [2.4, 2.4, -7.4, -3.1, 0.0], "optB88-vdW": [2.1, 2.1, -4.2, -0.4, 2.3], "RPBE": [1.13, 1.13, 6.1, 8.1, 9.5], "log10_prefactor": 18.1}]}]}, "competing_reactions": {"fastest_steps_of_each_reactant_and_ligand": {"MoH2(EtCp)2*": [{"step": "MoH2(EtCp)2* → MoH(EtCp)2* + H*, with no saddle by assumption", "values": "as above"}, {"step": "MoH2(EtCp)2* → MoH(EtCp)2* + H*", "rev-vdW-DF2": [-0.23, 0.16, 12.0, 12.3, 12.4], "r²SCAN+rVV10": [-0.28, 0.18, 11.8, 12.1, 12.3], "optB88-vdW": [-0.23, 0.16, 12.0, 12.2, 12.4], "RPBE": [0.01, 0.21, 11.4, 11.8, 12.0], "bonds_at_the_saddle": "Mo–H 2.29 Å", "log10_prefactor": 13.6}, {"step": "MoH2(EtCp)2* → MoH2(cyclo[C(CHCH3)CHCHCHCH])(EtCp)* + H*", "rev-vdW-DF2": [-0.75, 0.3, 10.7, 11.0, 11.3], "r²SCAN+rVV10": [-0.9, 0.3, 10.7, 11.1, 11.3], "optB88-vdW": [-0.67, 0.35, 10.2, 10.6, 11.0], "RPBE": [-0.26, 0.48, 8.8, 9.5, 10.0], "bonds_at_the_saddle": "C–H 1.46 Å", "log10_prefactor": 13.7}, {"step": "MoH2(EtCp)2* → MoH2(EtCp)2(g)", "rev-vdW-DF2": [4.77, 4.77, -33.8, -24.7, -18.4], "r²SCAN+rVV10": [5.22, 5.22, -38.6, -28.7, -21.8], "optB88-vdW": [4.59, 4.59, -31.9, -23.1, -17.0], "RPBE": [2.17, 2.17, -6.1, -1.9, 1.1], "log10_prefactor": 17.2}], "CH3CH2OH*": [{"step": "CH3CH2OH* → CH3CH2O* + H*", "values": "as above"}, {"step": "CH3CH2OH* → CH3CH2OH(g)", "rev-vdW-DF2": [0.92, 0.92, 7.4, 9.0, 10.1], "r²SCAN+rVV10": [1.08, 1.08, 5.8, 7.7, 8.9], "optB88-vdW": [0.96, 0.96, 7.0, 8.7, 9.8], "RPBE": [0.14, 0.14, 13.0, 13.1, 13.1], "log10_prefactor": 17.1}, {"step": "CH3CH2OH* → CH3CHOH* + H*", "rev-vdW-DF2": [-0.47, 0.66, 7.1, 8.1, 8.8], "r²SCAN+rVV10": [-0.54, 0.69, 6.8, 7.8, 8.5], "optB88-vdW": [-0.39, 0.74, 6.3, 7.4, 8.2], "RPBE": [-0.23, 0.78, 5.8, 7.0, 7.8], "bonds_at_the_saddle": "C–H 1.49 Å", "log10_prefactor": 13.9}], "(EtCp)*": [{"step": "(EtCp)* → cyclo[C(CHCH3)CHCHCHCH]* + H*", "rev-vdW-DF2": [-0.65, 0.12, 12.7, 12.7, 12.7], "r²SCAN+rVV10": [-0.78, 0.1, 12.9, 12.9, 12.9], "optB88-vdW": [-0.57, 0.17, 12.2, 12.3, 12.4], "RPBE": [-0.25, 0.35, 10.3, 10.8, 11.1], "bonds_at_the_saddle": "C–H 1.47 Å", "log10_prefactor": 13.8}, {"step": "(EtCp)* → cyclo[C(CH2CH2)CHCHCHCH]* + H*", "rev-vdW-DF2": [-0.56, 0.66, 6.9, 7.8, 8.5], "r²SCAN+rVV10": [-0.67, 0.68, 6.7, 7.6, 8.3], "optB88-vdW": [-0.47, 0.73, 6.2, 7.2, 8.0], "RPBE": [-0.12, 0.99, 3.4, 4.9, 6.0], "bonds_at_the_saddle": "C–H 1.56 Å", "log10_prefactor": 13.6}]}, "the_precursor_alone": {"about": "One dose and purge of the precursor on the clean face at 400 °C, in rev-vdW-DF2's simulation.", "gases_given_off_less_taken_up_per_nm2": {"H2(g)": 13, "MoH2(EtCp)2(g)": -1.6}, "left_on_each_nm2": {"CCCHCHCCC*": 2.4, "C2*": 1.9, "C*": 0.47, "CCCHCHCC*": 0.097}, "one_of_its_routes": "MoH2(EtCp)2(g) → Mo(s) + 2 CCCHCHCCC* + 8 H2(g)", "steps": [{"step": "MoH2(EtCp)2(g) → MoH2(EtCp)2*", "values": "as above"}, {"step": "MoH2(EtCp)2* → MoH(EtCp)2* + H*, with no saddle by assumption", "values": "as above"}, {"step": "MoH(EtCp)2* → Mo(EtCp)2* + H*", "values": "as above"}, {"step": "Mo(EtCp)2* → Mo(cyclo[C(CHCH3)CHCHCHCH])(EtCp)* + H*", "values": "as above"}, {"step": "Mo(cyclo[C(CHCH3)CHCHCHCH])(EtCp)* → Mo(EtCp)* + cyclo[C(CHCH3)CHCHCHCH]*", "values": "as above"}, {"step": "Mo(EtCp)* → Mo(cyclo[C(CHCH3)CHCHCHCH])* + H*", "values": "as above"}, {"step": "Mo(cyclo[C(CHCH3)CHCHCHCH])* → Mo* + cyclo[C(CHCH3)CHCHCHCH]*", "values": "as above"}, {"step": "cyclo[C(CHCH3)CHCHCHCH]* → cyclo[C(CHCH2)CHCHCHCH]* + H*", "times": "2", "values": "as above"}, {"step": "cyclo[C(CHCH2)CHCHCHCH]* → cyclo[C(CHCH)CHCHCHCH]* + H*", "times": "2", "values": "as above"}, {"step": "cyclo[C(CHCH)CHCHCHCH]* → cyclo[C(CHC)CHCHCHCH]* + H*", "times": "2", "values": "as above"}, {"step": "cyclo[C(CHC)CHCHCHCH]* → cyclo[C(CC)CHCHCHCH]* + H*", "times": "2", "values": "as above"}, {"step": "cyclo[C(CC)CHCHCHCH]* → CHCHCHCHCCC*", "times": "2", "values": "as above"}, {"step": "CHCHCHCHCCC* → CCHCHCHCCC* + H*", "times": "2", "values": "as above"}, {"step": "CCHCHCHCCC* → CCCHCHCCC* + H*", "times": "2", "values": "as above"}, {"step": "2 H* → H2*, with no saddle by assumption", "times": "8", "note": "Many starts of H2* fell apart as they relaxed on the learned potential PET-MAD, so the simulation lets it split and rejoin with no saddle, beside any path that has one. DFT didn't test that.", "reaction_energy_eV": {"rev-vdW-DF2": 1.01, "r²SCAN+rVV10": 1.13, "optB88-vdW": 0.99, "RPBE": 0.95}}, {"step": "H2* → H2(g)", "times": "8", "rev-vdW-DF2": [0.4, 0.4, 10.5, 11.1, 11.6], "r²SCAN+rVV10": [0.49, 0.49, 9.5, 10.3, 10.9], "optB88-vdW": [0.35, 0.35, 11.0, 11.6, 11.9], "RPBE": [0.21, 0.21, 12.6, 12.8, 13.0], "log10_prefactor": 14.7}, {"step": "Mo* → Mo(s)", "values": "as above"}]}, "by_thermodynamics": {"about": "Each reactant's most favourable overall reaction by itself or with the film, whatever its rate, among the calculated solids and this network's gases, by rev-vdW-DF2's free energy at 300 °C.", "MoH2(EtCp)2": {"reaction": "27 Mo(s) + MoH2(EtCp)2(g) → 14 Mo2C(s) + 10 H2(g)", "electronic energy, and free energy at 200, 300 and 400 °C with each gas at 1 bar, in eV": {"rev-vdW-DF2": [-7.38, -14.75, -15.79, -16.87], "r²SCAN+rVV10": [-5.66, -13.03, -14.07, -15.15], "optB88-vdW": [-6.74, -14.11, -15.15, -16.23], "RPBE": [-3.72, -11.09, -12.13, -13.21]}, "agreement": "The functionals agree on the sign at 300 °C, where they differ by up to 3.66 eV, or 26% of its mean size."}, "CH3CH2OH": {"reaction": "9/2 Mo(s) + CH3CH2OH(g) → 2 Mo2C(s) + 1/2 MoO2(s) + 3 H2(g)", "electronic energy, and free energy at 200, 300 and 400 °C with each gas at 1 bar, in eV": {"rev-vdW-DF2": [-1.44, -2.97, -3.15, -3.34], "r²SCAN+rVV10": [-1.17, -2.7, -2.88, -3.07], "optB88-vdW": [-1.52, -3.05, -3.23, -3.42], "RPBE": [-0.39, -1.92, -2.1, -2.29]}, "agreement": "The functionals agree on the sign at 300 °C, where they differ by up to 1.13 eV, or 40% of its mean size."}}, "decomposition_in_the_gas": {"method": "Single points in Gaussian bases in our DFT code, on PBE0-D3(BJ) structures, for the single steps that a search with the learned potential OrbMol-v2 found likeliest. Saddles have transition-state theory's rates, and bonds that break without one a ceiling, from rejoining at every collision. The rates are for 10 Pa of the vapour in 100 Pa of N2, and are forward ones alone, so less is lost where the products rejoin. Surfaces, chains and routes of several steps aren't counted, and can be far faster. Against 5 measured rates of silanes' and aluminium alkyls' eliminations at high pressure, the rates were off by a mean factor of 18.1 in ωB97M-V, 19.8 in PBE0-D3(BJ) and 86.0 in r²SCAN-D4. As free-energy barriers, in ωB97M-V, 8 differences between them of over 0.2 eV (0.68 on average) were 29% off, and 100% had the right sign. So ωB97M-V missed our pass mark (tenfold, with differences under 50% off and 85% right in sign). No transition metal's rate was checked, nor the slowing at low pressure. These rates aren't in the simulation.", "MoH2(EtCp)2": {"fastest_at_400_°C": "MoH2(EtCp)2 → Mo(EtCp)2 + H2", "doubts": ["Some of these results are doubtful; see the notes after them."], "log10 of a ceiling on the calculated channels' forward rate per second at 200, 300 and 400 °C": {"ωB97M-V": [5.8, 6.7, 6.8], "PBE0-D3(BJ)": [5.5, 6.7, 6.8], "r²SCAN-D4": [5.2, 6.6, 6.8], "ωB97M(2)": [2.7, 5.3, 6.6]}, "notes_on_the_results": {"doubts": ["The fastest channel, MoH2(EtCp)2 → Mo(EtCp)2 + H2, needs a change of spin, so its real rate may be lower by many powers of ten."]}}, "CH3CH2OH": {"fastest_at_400_°C": "CH3CH2OH → C2H4 + H2O", "log10 of the calculated channels' forward rate per second at 200, 300 and 400 °C": {"ωB97M-V": [-16.4, -11.2, -7.5], "PBE0-D3(BJ)": [-16.1, -10.9, -7.2], "r²SCAN-D4": [-14.7, -9.7, -6.2], "ωB97M(2)": [-16.9, -11.6, -7.8], "CCSD(T)": [-17.1, -11.8, -7.9]}}}}, "simulated_growth": {"about": "Simulated every 25 °C. Growth is the metal's atoms a nm² in the last cycle, and counts from 0.15. It's unlimited, as in chemical vapour deposition, if it's over 30 or if a dose of the precursor by itself still deposits over a quarter as much after 200 to 1,900 s of it, on the shared steps, which lack any traps or routes that this cycle's add. That deposit may then still be changing, by tenfold or more. What one reactant deposits otherwise is named at about that share, and etching is a net loss of the metal. Such rates assume an endless supply of gas. Self-limited growth needn't be saturated, since the cycle may clear the residues that stop a reactant by itself. A window is where growth is self-limited, the metal's share of the deposit is within 9 at.% of the film's, the precursor doesn't go on depositing with its residues, and no foreign solid is named. One is named only if it's favoured at the end of every dose (in unlimited growth, of the precursor's), among the elements and the incomplete set of compounds, nearly all binary, that were calculated. The face also has to hold over one atom a nm² of each of its foreign elements, even if only in whole ligands, so a solid may be favoured within a window too. Of several, the one that gains most for each of its atoms is named, though another may be more stable. All four functionals put every checked deposition from a halide, a carbonyl or RuO4 too far uphill, by about half of its enthalpy's mean size, so a lack of growth, or etching, may be false even where they agree.", "doubt": "As the precursor lands, a ligand already lets go of much of its hold on the metal, so its binding includes that, and its first barriers aren't those of the whole molecule. Whether a search finds such a form is partly chance, and can make similar precursors' binding differ by over 2 eV. The precursor's carbon has no sink in the model's main runs, so any that stays shuts the face, and limits the growth by assumption. A lack of deposition by the precursor alone, or a window's upper end, is therefore no sign that it's stable. In the other limit, if its carbon can also become graphite with no barrier, which may be too easy, the precursor alone first goes on depositing at 200 °C in rev-vdW-DF2. Only bare C atoms and chains become graphite, so any other fragments can jam the face, and delay that by over 100 K.", "rev-vdW-DF2": {"outcomes": {"50 to 200 °C": "no growth of Mo, with solid MoC favoured", "225 to 650 °C": "no growth of Mo, with solid C favoured"}, "°C": [100, 150, 200, 250, 300, 350, 400], "Mo in a cycle": [0, 0, 0, 0, 0, 0, 0], "Mo from the precursor alone, with no sink for its carbon": [0, 0, 0, 0, 0, 0, 0], "Mo from the precursor alone, if its residues can form solids, and its carbon graphite, with no barrier": [0, 0, 0.97, 1.9, 5.7, 57, 470], "C left in broken ligands by its first dose": [24, 24, 25, 25, 25, 24, 22], "at_400_°C_where_the_cycles_give_no_growth": {"left_on_each_nm2": {"CCCHCHCCC*": 2.5, "C2*": 2.0, "C*": 0.47}}}, "r²SCAN+rVV10": {"outcomes": {"50 to 75 °C": "no growth of Mo, with solid MoC favoured", "100 to 650 °C": "no growth of Mo, with solid C favoured"}, "°C": [100, 150, 200, 250, 300, 350, 400], "Mo in a cycle": [0, 0, 0, 0, 0, 0, 0], "Mo from the precursor alone, with no sink for its carbon": [0, 0, 0, 0, 0, 0, 0], "Mo from the precursor alone, if its residues can form solids, and its carbon graphite, with no barrier": [0, 0, 0, 1.8, 2.0, 6.0, 48], "C left in broken ligands by its first dose": [23, 24, 24, 25, 25, 24, 22], "at_400_°C_where_the_cycles_give_no_growth": {"left_on_each_nm2": {"CCCHCHCCC*": 2.7, "C2*": 1.7, "C*": 0.2}}}, "optB88-vdW": {"outcomes": {"50 to 200 °C": "no growth of Mo, with solid MoC favoured", "225 to 650 °C": "no growth of Mo, with solid C favoured"}, "°C": [100, 150, 200, 250, 300, 350, 400], "Mo in a cycle": [0, 0, 0, 0, 0, 0, 0], "Mo from the precursor alone, with no sink for its carbon": [0, 0, 0, 0, 0, 0, 0], "Mo from the precursor alone, if its residues can form solids, and its carbon graphite, with no barrier": [0, 0, 0.41, 1.8, 3.1, 25, 210], "C left in broken ligands by its first dose": [24, 24, 25, 25, 25, 24, 22], "at_400_°C_where_the_cycles_give_no_growth": {"left_on_each_nm2": {"CCCHCHCCC*": 2.5, "C2*": 1.8, "C*": 0.54}}}, "RPBE": {"outcomes": {"50 to 225 °C": "no growth of Mo, with solid Mo2C favoured", "250 to 650 °C": "no growth of Mo, with solid C favoured; the precursor by itself deposits more if its residues can form Mo2C"}, "°C": [100, 150, 200, 250, 300, 350, 400], "Mo in a cycle": [0, 0.0053, 0, 0, 0, 0, 0], "Mo from the precursor alone, with no sink for its carbon": [0.14, 0.048, 0.032, 0, 0, 0, 0], "the same if its residues can form solids": [0.14, 0.021, 0, 7.5, 8.7, 92, 820], "Mo from the precursor alone, if its residues can form solids, and its carbon graphite, with no barrier": [0.024, 46, 110, 440, 5300, 45000, 87000], "still_changing_in_the_last_cycle": "125 to 150 °C", "earlier_cycles_that_did_grow_where_the_last_doesn't,_if_ten_or_more": {"125 °C": 49, "150 °C": 29}, "C left in broken ligands by its first dose": [15, 13, 13, 13, 14, 14, 12], "at_400_°C_where_the_cycles_give_no_growth": {"left_on_each_nm2": {"C2*": 5.8, "C*": 0.95, "O*": 0.21}}}, "rev-vdW-DF2, if every adsorbate crowds every other": {"50 to 200 °C": "no growth of Mo, with solid MoC favoured", "225 to 650 °C": "no growth of Mo, with solid C favoured"}}, "one_simulated_cycle": {"about": "Cycle 100 of rev-vdW-DF2's simulation at 400 °C, on each nm². Only the largest amounts are given.", "doses": [{"dose": "MoH2(EtCp)2", "gases_given_off_less_taken_up": {}, "left_after_its_purge": {"CCCHCHCCC*": 2.5, "C2*": 2.0, "C*": 0.47}}, {"dose": "CH3CH2OH", "gases_given_off_less_taken_up": {}, "left_after_its_purge": {"CCCHCHCCC*": 2.5, "C2*": 2.0, "C*": 0.47}}]}, "simulated_window_up_to_400_°C": {"rev-vdW-DF2": "none", "r²SCAN+rVV10": "none", "optB88-vdW": "none", "RPBE": "none", "agreement": "No functional has one.", "rev-vdW-DF2, if every adsorbate crowds every other": "none"}}